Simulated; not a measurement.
{"formula": "Na6Pb3P4S16", "space_group": "R3m", "property": "refractive index and optical absorption", "method": {"name": "r²SCAN with spin–orbit coupling, by independent particles, with the shift that would give HSE06's gap without the coupling, and without excitons, local fields or phonons", "program": "dft", "known_error": "In our tests it missed 15 measured gaps of compounds of Tl, Pb or Bi by 0.4 eV on average, mostly too low, and eight refractive indices were 4% too high."}, "notes": ["Each transition is smeared by 0.1 eV, which limits how well an onset is placed.", "The remaining notes are on the crystal's structure and ground state.", "The gap in r²SCAN is typically 20 to 30% too narrow, by our tests.", "With spin–orbit coupling a gap in r²SCAN is usually too narrow, so it needn't be nearer the real one than the gap without."], "values": {"refractive_index_at_long_wavelengths": 2.33, "electronic_permittivity": 5.42, "refractive_index_at_589_nm": 2.48, "refractive_index_at_589_nm_by_polarisation": {"across c": 2.51, "along c": 2.41}, "birefringence_at_long_wavelengths": 0.071, "birefringence_at_589_nm": 0.096, "abbe_number": 11, "onset_of_direct_absorption_at_1_per_μm_eV": 3.05, "onset_above_band_gap_eV": 0.13, "onset_of_direct_absorption_at_10_per_μm_eV": 3.44, "direct_absorption_at_589_nm_per_μm": 0, "efficiency_of_an_ideal_solar_cell_0.5_μm_thick_by_direct_absorption_percent": 4.1}, "structure": {"cell": {"a": 19.495, "c": 6.202}, "sites": [["Na", "18c", 0.0207, 0.2365, 0], ["Pb", "9b", 0.2448, 0.7552, 0.1314], ["P", "3a", 0, 0, 0.7834], ["P", "9b", 0.1581, 0.8419, 0.4397], ["S", "3a", 0, 0, 0.4536], ["S", "9b", 0.0991, 0.9009, 0.3648], ["S", "9b", 0.169, 0.831, 0.7642], ["S", "9b", 0.2755, 0.7245, 0.5563], ["S", "18c", 0.0973, 0.3661, 0.3007]], "relaxed_in": "r²SCAN", "starting_structure": "a measured one from the Crystallography Open Database"}, "ground_state": {"method": "r²SCAN", "program": "dft", "energy_above_hull_meV_per_atom": 0, "magnetic_order": "none"}, "notes_on_the_results": {"notes": ["Every transition is moved up by 0.61 eV, which without the coupling would make the least direct gap 3.30 eV, as in HSE06. The coupling narrows r²SCAN's least direct gap by 0.34 eV, to 2.35 eV, which the shift makes 2.96 eV. It narrows r²SCAN's band gap by 0.36 eV, and the same change turns the 3.28 eV in HSE06 into 2.92 eV.", "The polarisations' onsets lie close together: their spread, from where one reaches 1 per μm to where all do, is 0.01 eV.", "Up to 10 eV, the mean ε₂, smoothed by 0.1 eV, has peaks of 6.6 at 5.6 eV and 6.1 at 8.9 eV.", "Sunlight (AM1.5G) offers 2.3 mA/cm² above the band gap of 2.92 eV, of which a film 500 nm thick on a mirror, with no reflection at its front, absorbs 1.7. With only the radiative loss of a perfect absorber with that gap, a film's efficiency would be 4.1%.", "Without the coupling, by the same functional and shift, absorption would reach 1 per μm at 3.49 eV, which is 0.21 eV above its band gap of 3.28 eV; the spread between polarisations would be 0.10 eV; the index at 589 nm would be 2.42; the Abbe number would be 13.9; a film's efficiency would be 1.5%."]}, "run_times": {"this_property": ["r²SCAN single point (29 atoms, 16 k-points): 21 s on 4 vCPUs (AMD EPYC).", "HSE06 single point with band energies (29 atoms, 16 k-points, bands at 1 k-point): 49 s on 32 vCPUs (AMD EPYC).", "r²SCAN+SOC single point with band energies (29 atoms, 16 k-points, with a search for the band edges over many further k-points): 38 s on 16 vCPUs (AMD EPYC).", "r²SCAN+SOC single point with independent-particle optics (29 atoms, 28 k-points, 756-point k-mesh for the optics, 252 empty bands): 68 min on 32 vCPUs (Intel Xeon).", "r²SCAN single point with independent-particle optics (29 atoms, 28 k-points, 756-point k-mesh for the optics, 126 empty bands): 7.3 min on 16 vCPUs (AMD EPYC).", "r²SCAN single point with independent-particle optics (29 atoms, 32 k-points, 126 empty bands, k·p interpolation between the k-points): 24 min on 4 vCPUs (AMD EPYC).", "Together these used 40 vCPU-hours."]}}